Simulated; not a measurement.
{"formula": "CoAuS2", "space_group": "P6_3/mmc", "property": "band gap under pressure", "method": {"name": "r²SCAN, from cells of slightly less and more volume with the shape and atoms relaxed, at 0 K", "program": "dft", "known_error": "In our tests of r²SCAN on nine mostly stiff crystals without moments, the gap's dE/d ln V was on average 1.0 eV from the measured one and its dE/dP 7 meV per GPa, though a soft crystal's error per GPa can be many times that."}, "notes": ["The slopes leave out spin–orbit coupling, which can change them.", "The remaining notes are on the crystal's structure and ground state.", "With spin–orbit coupling a gap in r²SCAN is usually too narrow, so it needn't be nearer the real one than the gap without."], "caution": "Some of these results are doubtful; see the notes after them.", "structure": {"cell": {"a": 3.356, "c": 13.816}, "sites": [["Co", "2a", 0, 0, 0], ["Au", "2c", "1/3", "2/3", 0.25], ["S", "4f", "1/3", "2/3", 0.0825]], "relaxed_in": "r²SCAN", "starting_structure": "a calculated one from the Alexandria database"}, "values": {"gap_slope_with_pressure_meV_per_GPa": -11.4, "gap_slope_with_log_volume_eV": 1.25, "least_direct_gap_slope_with_log_volume_eV": 0.32, "hydrostatic_bulk_modulus_GPa": 109}, "ground_state": {"method": "r²SCAN", "program": "dft", "energy_above_hull_meV_per_atom": 0, "band_gap_eV": 0.55, "band_gap_with_spin_orbit_eV": 0.44, "magnetic_order": "none"}, "notes_on_the_results": {"notes": ["With 2% less and more volume (steps of 0.02 in ln V), and the shape and atoms relaxed, the pressure changes by +2.29 and −2.08 GPa, which is a bulk modulus of 109 GPa. Each 1% of volume changes a by 0.44% and c by 0.13%.", "The r²SCAN gap changes by −27 meV when squeezed and by +23 meV when stretched, so dE/d ln V is 1.25 eV and dE/dP is −11.4 meV per GPa.", "The least direct gap changes by −7 meV when squeezed and by +6 meV when stretched, so its dE/d ln V is 0.32 eV and its dE/dP is −2.9 meV per GPa.", "A slope of under 1 eV in the volume is within the method's error, so even its sign is unsure.", "The remaining notes are on the crystal's structure and ground state.", "At its size, the gap in r²SCAN is typically 20 to 40% too narrow, by our tests, and can be under half the real one."]}, "run_times": {"this_property": ["r²SCAN relaxation in a fixed cell, 5 runs (8 atoms, 363 k-points): from 9 s (1 step) to 16 s (3 steps) on 4 vCPUs (AMD EPYC), summing to 62 s.", "r²SCAN single point with band energies, 3 runs (8 atoms, bands at 47 k-points): from 13 s to 14 s (both of those: 243 k-points) on 4 vCPUs (AMD EPYC), summing to 41 s.", "Together these used 6.9 vCPU-minutes."]}}